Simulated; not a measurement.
{"formula": "Tl2Ac2PaS6", "space_group": "C2/m", "property": "relaxed structure and formation energy", "method": {"name": "r²SCAN+rVV10", "program": "dft", "known_error": "On compounds of Pa to Cm in our tests, with or without rVV10, it missed over 50 measured formation enthalpies by 0.07 to 0.08 eV per atom and 147 volumes by 2.2% on average."}, "notes": ["A learned potential took the relaxation's first steps, and DFT finished it. No distortion of lower symmetry was looked for, except any that an order of spins or orbitals brings, so the crystal may be unstable against one.", "The values with spin–orbit coupling rest on a further run, with no atom moved and the spins started along c. All the others leave it out. With Pa to Cm we haven't tested the coupling's effect on the formation energy against measurement, and it can differ much between functionals and between programs.", "The hull is built from a list of measured and predicted phases of these elements, in the same method. Most of those were relaxed by a learned potential and then loosely by DFT, which in a few left the potential's cell as it was.", "In our tests the cohesive energies of Th to Cm missed by up to 1 eV per atom.", "Without spin–orbit coupling, which lowers free atoms of Tl, Pb, Bi and Po, the cohesive energy is too high.", "A label such as S1 counts that element's sites, in the structure's order.", "The formation energy is relative to hcp Tl, fcc Ac, tetragonal Pa and orthorhombic S₈.", "Our list of phases has no other structure of this formula, so none was compared.", "Few compounds of Pa have been made, so a missing competing phase is likelier than usual.", "A partly filled 5f shell has several states in r²SCAN, and a calculation can end in one that is up to 0.1 eV per atom above the lowest, with another gap and another ranking of the magnetic orders.", "The moments on protactinium are the spins alone, without the orbital moment, which opposes the spin and is usually as large or larger. The real moments on protactinium, and their order, may be quite different, or they may vanish.", "Actinium and protactinium have no stable isotopes, so this crystal is radioactive.", "With spin–orbit coupling a gap in r²SCAN+rVV10 is usually too narrow, so it needn't be nearer the real one than the gap without.", "r²SCAN+rVV10 can choose the wrong magnetic order, or give one to a crystal that really has none."], "caution": "Some of these results are doubtful; see the notes after them.", "values": {"formation_energy_eV_per_atom": -1.734, "energy_above_hull_meV_per_atom": 120, "cohesive_energy_eV_per_atom": 5.16, "band_gap_eV": 0.75, "gap_is_direct": false, "least_direct_gap_eV": 0.82, "density_g_per_cm3": 6.09, "volume_Å3_per_atom": 31.89, "magnetic_order": "ferromagnetic", "kind_of_order_is_decided_in_this_method": false, "net_moment_μB_per_formula_unit": 1.0, "formation_energy_with_spin_orbit_eV_per_atom": -1.703, "band_gap_with_spin_orbit_eV": 0.58, "dimensions_of_bonding": 3, "is_polar": false, "nearest_neighbours_Å": {"Pa–S": 2.75, "Ac–S": 2.97, "Tl–S": 3.18}, "neighbours": {"Tl": "6 S (2 at 3.18, 2 at 3.23 and 2 at 3.40 Å) [TlS₆ octahedron, angles 77 to 99°]", "Ac": "6 S (2 at 2.97, 2 at 2.99 and 2 at 3.01 Å) [AcS₆ octahedron, angles 78 to 98°]", "Pa": "6 S at 2.75 Å [PaS₆ octahedron, angles 86 to 94°]", "S1": "1 Pa at 2.75 Å, 2 Ac at 3.01 Å and 2 Tl at 3.18 Å", "S2": "1 Pa at 2.75 Å, 2 Ac at 2.97 and 2.99 Å and 2 Tl at 3.23 and 3.40 Å"}, "lowest_mixture_of_other_formulas": [{"formula": "Ac2PaS5", "space_group": "Pnma", "share_of_atoms": 0.727, "formation_energy_eV_per_atom": -2.393, "structure_is_from": "Alexandria"}, {"formula": "Tl2S", "space_group": "P3", "share_of_atoms": 0.273, "formation_energy_eV_per_atom": -0.418, "structure_is_from": "the Materials Project"}], "energy_above_that_mixture_meV_per_atom": 120}, "structure": {"cell": {"a": 7.514, "b": 12.873, "c": 7.669, "beta": 108.98}, "sites": [["Tl", "4g", 0, 0.1677, 0], ["Ac", "4h", 0, 0.3347, 0.5], ["Pa", "2c", 0, 0, 0.5], ["S", "4i", 0.2338, 0, 0.2891], ["S", "8j", 0.2221, 0.1564, 0.7038]], "relaxed_in": "r²SCAN+rVV10", "before_relaxation": {"source": "a calculated one from the Alexandria database", "space_group": "C2/m", "cell": {"a": 7.527, "b": 12.89, "c": 7.851, "beta": 108.17}, "sites": [["Tl", "4g", 0, 0.1641, 0], ["Ac", "4h", 0, 0.3345, 0.5], ["Pa", "2c", 0, 0, 0.5], ["S", "4i", 0.2354, 0, 0.2951], ["S", "8j", 0.2178, 0.1558, 0.6977]]}}, "notes_on_the_results": {"notes": ["Another state ties with parallel spins, which are shown by convention.", "Through its 6 S, Tl shares edges with 3 Tl, 4 Ac and 2 Pa, and corners with 4 Ac and 2 Pa. Through its 6 S, Ac shares edges with 4 Tl, 3 Ac and 3 Pa, and corners with 4 Tl. Through its 6 S, Pa shares edges with 4 Tl and 6 Ac, and corners with 4 Tl.", "The magnetic order is undecided, since the lowest states are too close to rank with confidence.", "The band gap is indirect, from Γ to the zone-boundary point k = (0, 1, 0.5). Both edges of the gap belong to the majority spin. The least direct gap within one spin lies at the zone-boundary point k = (0, 1, 0.5). r²SCAN puts the filled 5f levels of protactinium too high and the empty ones too low, so the real gap may be much wider than r²SCAN's. Here k is in the reciprocal axes of the conventional cell.", "Spin–orbit coupling changes the gap by at most a third, and on average narrows the direct gaps by under a third of the least one, so the bands are taken not to be inverted by it."]}, "run_times": {"relaxation_and_ground_state": ["The learned potential PET-MAD, first guess at the structure, which DFT may not use (11 atoms): 9 s on 4 vCPUs (AMD EPYC).", "r²SCAN+rVV10 single point, 2 runs (11 atoms): 40 s (63 k-points, light settings) and 2.1 min (3×3×3 k-mesh, spin-polarised) on 4 vCPUs (Intel Xeon).", "r²SCAN+rVV10 single point, 8 runs (spin-polarised): from 20 s (11 atoms, 63 k-points, light settings) to 1.8 min (22 atoms, 32 k-points, light settings) on 16 vCPUs (Intel Xeon), summing to 7.7 min.", "r²SCAN+rVV10 relaxation, 4 runs (spin-polarised): from 88 s (11 atoms, 5×5×5 k-mesh, 2 steps) to 5.8 min (11 atoms, 63 k-points, 11 steps) on 16 vCPUs (Intel Xeon), summing to 13 min.", "r²SCAN+rVV10 single point with band energies, 4 runs (11 atoms, spin-polarised): from 39 s (32 k-points, bands at 14 k-points) to 2.6 min (120 k-points, bands at 137 k-points) on 16 vCPUs (Intel Xeon), summing to 5.5 min.", "r²SCAN+rVV10+SOC single point with band energies, 2 runs (11 atoms, 32 k-points): 2.1 min (bands at 14 k-points) and 9.7 min (with a search for the band edges over many further k-points) on 16 vCPUs (Intel Xeon).", "Together these used 10 vCPU-hours."]}}